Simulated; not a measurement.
{"formula": "Mn2NiGe2", "space_group": "Pmc2_1", "property": "electric field gradients and quadrupole couplings", "method": {"name": "r²SCAN", "program": "our DFT code", "known_error": "In our tests on 74 crystals, none a known magnet or with a U, 83 quadrupole couplings lay typically 10% from the measured ones, but small ones can be far off, and in four salts with nearly degenerate d orbitals Fe's Mössbauer splittings were mostly 1.6 to 3 times too large."}, "notes": ["The gradients are for atoms at rest. Vzz is the tensor's principal value of largest size. A coupling is the size of eQVzz/h, for the isotope's tabulated quadrupole moment Q (Stone, IAEA, INDC(NDS)-0833, 2021). A site's number counts its element's sites in the structure's order.", "The gradient at Ni is less sure than the known error says. In our repeats of gradients over 0.3 × 10²¹ V/m² that passed our other checks, our DFT code's and VASP's sizes differed by over a quarter at 17 of 48 sites of Ni and 12 of 44 of Ir, against 4% of all others.", "The gradients are those of the magnetic state, whose order, uneven filling of the orbitals or slight distortion can give a site a gradient or an asymmetry that the structure's symmetry forbids. Where it makes a site's atoms differ, the largest is given. An NQR line leaves out the hyperfine field of that order, which would split it.", "The remaining notes are on the crystal's structure and ground state.", "A non-collinear magnetic order, of which none was calculated, may be lower.", "r²SCAN can give a metal moments that are too large, or that the real one lacks, and can choose the wrong order.", "r²SCAN's large moments on Mn made several metals' volumes over 5% too large in our tests."], "caution": "Some of these results are doubtful; see the notes after them.", "structure": {"cell": {"a": 3.932, "b": 7.148, "c": 5.104}, "sites": [["Mn", "2a", 0, 0.0105, 0], ["Mn", "2a", 0, 0.3509, 0.2293], ["Ni", "2b", 0.5, 0.455, 0.5051], ["Ge", "2a", 0, 0.3093, 0.7348], ["Ge", "2b", 0.5, 0.1455, 0.262]], "relaxed_in": "r²SCAN", "starting_structure": "a calculated one from the Open Quantum Materials Database"}, "values": {"sites": {"Mn1": {"Vzz_1e21_V_per_m2": 4.3, "asymmetry": 0.54, "Vzz_axis": "along a", "isotope": "55Mn", "quadrupole_coupling_size_MHz": 34.3, "highest_NQR_line_MHz": 9.79}, "Mn2": {"Vzz_1e21_V_per_m2": 2.71, "asymmetry": 0.2, "Vzz_axis": "at 62° to its shortest bond (to Ge)", "isotope": "55Mn", "quadrupole_coupling_size_MHz": 21.6, "highest_NQR_line_MHz": 6.43}, "Ni": {"Vzz_1e21_V_per_m2": -1.41, "asymmetry": 0.4, "isotope": "61Ni", "quadrupole_coupling_size_MHz": 5.52, "highest_NQR_line_MHz": 2.84}, "Ge1": {"Vzz_1e21_V_per_m2": 10.6, "asymmetry": 0.88, "isotope": "73Ge", "quadrupole_coupling_size_MHz": 50.3, "highest_NQR_line_MHz": 7.83}, "Ge2": {"Vzz_1e21_V_per_m2": -11.9, "asymmetry": 0.7, "isotope": "73Ge", "quadrupole_coupling_size_MHz": 56.5, "highest_NQR_line_MHz": 9.02}}}, "ground_state": {"method": "r²SCAN", "program": "our DFT code", "energy_above_hull_meV_per_atom": 144, "magnetic_order": "antiferromagnetic"}, "notes_on_the_results": {"notes": ["By Löwdin's projections, Mn1's d orbitals hold 5.72 electrons, and dxy + dx²−y² − (dxz + dyz)/2 − dz² is +0.08, with z along the axis of Vzz; Mn2's d orbitals hold 5.77 electrons, and dxy + dx²−y² − (dxz + dyz)/2 − dz² is +0.06, with z along the axis of Vzz. These counts move charge from anions to cations, so they compare only between sites with like neighbours, and to about 0.03 electron. A positive imbalance makes Vzz more positive, but uneven p orbitals, which aren't counted, often outweigh it.", "At Ni, Ge1 and Ge2, a coarser mesh of k-points may change the gradient by up to a quarter, or by 0.04 × 10²¹ V/m² where it is small.", "Where the asymmetry is near 1, Vzz's sign and axis say little.", "The remaining notes are on the crystal's structure and ground state.", "The crystal's relaxation began in space group Pmma with 10 atoms in the primitive cell, and didn't keep that symmetry.", "Against the structure on which the magnetic orders were first compared, the lowest one's relaxation shifts atoms by up to 0.33 Å."]}, "run_times": {"this_property": ["Our DFT code, r²SCAN single point with electric field gradients, 2 runs (10 atoms, spin-polarised): 4.1 min (1,296 k-points) and 6.6 min (2,640 k-points) on 16 vCPUs (AMD EPYC).", "Our DFT code, r²SCAN single point (10 atoms, 630 k-points, spin-polarised): 2.5 min on 16 vCPUs (AMD EPYC).", "Together these used 3.5 vCPU-hours."]}}